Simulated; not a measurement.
{"formula": "RbAuUSe2S", "space_group": "C2/m", "property": "magnetic ground state among collinear orders", "method": {"name": "r²SCAN+rVV10", "program": "dft", "known_error": "On compounds of Ce, Yb and the actinides in our tests, it told rightly whether a magnet has a net moment or is an antiferromagnet in 29 of 41, and gave moments to 30 of 43 that have no magnetic order. Its competing phases and elements may have used any of our builds. Put on one zero, their energies agreed within 0.13 meV per atom in nine of ten, but about one magnetic run in fifty ended in another state."}, "notes": ["The moments are spins alone, and a site's is that within a sphere whose radius is about 0.4 of its atom's shortest bond.", "A label such as U1 counts that element's sites, in the structure's order.", "The values with spin–orbit coupling rest on a further run, with no atom moved and the spins started along c. All the others leave it out. A small change in an actinide's spin doesn't show that the coupling matters little.", "A partly filled 5f shell has several states in r²SCAN, and a calculation can end in one that is up to 0.1 eV per atom above the lowest, with another gap and another ranking of the magnetic orders.", "The moments on uranium are the spins alone, without the orbital moment, which opposes the spin and is usually as large or larger. The real moments on uranium, and their order, may be quite different, or they may vanish.", "r²SCAN puts the filled 5f levels of uranium too high and the empty ones too low, so the real gap may be much wider than r²SCAN's.", "With spin–orbit coupling a gap in r²SCAN+rVV10 is usually too narrow, so it needn't be nearer the real one than the gap without."], "caution": "Some of these results are doubtful; see the notes after them.", "structure": {"cell": {"a": 14.837, "b": 4.139, "c": 10.683, "beta": 90.75}, "sites": [["Rb", "4i", 0.2495, 0, 0.2671], ["Au", "4i", 0.4535, 0, 0.75], ["U", "2a", 0, 0, 0], ["U", "2c", 0, 0, 0.5], ["Se", "4i", 0.0689, 0, 0.7504], ["Se", "4i", 0.368, 0, 0.9537], ["S", "4i", 0.3818, 0, 0.542]], "relaxed_in": "r²SCAN+rVV10", "starting_structure": "a calculated one from the Open Quantum Materials Database"}, "values": {"magnetic_order": "antiferromagnetic", "kind_of_order_is_decided_in_this_method": true, "net_moment_μB_per_formula_unit": 0.0, "site_moments_μB": {"U1": [2.03, -2.03], "U2": [1.95, -1.95], "Se1": [0.05, -0.05, 0.0], "S": [0.04, -0.04]}, "with_spin_orbit": {"sizes_of_spin_moments_μB": {"U": 1.85}}, "without_it_on_the_same_k_points": {"sizes_of_spin_moments_μB": {"U": 1.99}}, "list_of_orders": [{"order": "the ground state's order (spins opposed in all of the U1–U1 pairs at 4.12 Å, none of the U2–U2 pairs at 4.12 Å, half of the U1–U2 pairs at 5.34 Å and half of the U1–U1 pairs at 7.73 Å)", "energy_meV_per_magnetic_atom": -12.9}, {"order": "spins opposed in half of the U1–U1 pairs at 4.12 Å, half of the U2–U2 pairs at 4.12 Å, none of the U1–U2 pairs at 5.34 Å and 1/4 of the U1–U1 pairs at 7.73 Å", "energy_meV_per_magnetic_atom": -0.1}, {"order": "parallel spins", "energy_meV_per_magnetic_atom": 0}]}, "ground_state": {"method": "r²SCAN+rVV10", "program": "dft", "energy_above_hull_meV_per_atom": 6}, "notes_on_the_results": {"notes": ["By their coarse meshes of k-points, the list's energies can be several meV off.", "Spins are opposed in all of the U1–U1 pairs at 4.14 Å and in none of the U2–U2 pairs at 4.14 Å.", "This is the lowest state found from 13 collinear starts. The list's distances and energies, per U, are from rougher runs with fewer k-points, on the structure relaxed from parallel spins. With the two compared states relaxed and with the full k-points, this state lies 17.3 meV per U below parallel spins. The list leaves out further states, from +0.1 up.", "In its magnetic order, a distortion shifts atoms by up to 0.02 Å, which is averaged out in the structure that is given.", "The ground state's band edges weren't searched for again with spin–orbit coupling, so its gap with that may be too wide."]}}